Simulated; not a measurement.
{"formula": "HfB2", "space_group": "P6/mmm", "property": "a first look at the mean thermal expansion and, from orthorhombic up, each axis's", "method": {"name": "quasi-harmonic phonons in a learned potential, starting from the crystal as relaxed in r²SCAN", "program": "the learned potential PET-OMAD", "settings": {"potential": "PET-OMAD"}, "run_in": "PET-OMAD", "by_quantity": ["bulk modulus: PET-OMAD, Reuss's bound at 300 K, on a structure that the potential relaxed and DFT didn't", "Grüneisen parameter: PET-OMAD, quasi-harmonic to first order, on a structure that the potential relaxed and DFT didn't, at 300 K", "heat capacity: PET-OMAD, quasi-harmonic to first order, at constant pressure, on a structure that the potential relaxed and DFT didn't, at 300 K", "linear thermal expansion: PET-OMAD, quasi-harmonic to first order, on a structure that the potential relaxed and DFT didn't, at 300 K; a mean over directions", "mean linear thermal expansion: PET-OMAD, quasi-harmonic to first order, on a structure that the potential relaxed and DFT didn't; a mean over directions"], "in_general": "The potential, not DFT, relaxes the crystal, whose phonons are calculated with it pulled and pushed. Grüneisen's relation gives the expansion, at the volume of 0 K. A potential's phonons can change erratically with strain. Which axis expands most is often wrong. The potential gives the forces and stresses. Our own scripts relax the crystal and take its compliance and force constants by finite differences, phonopy interpolates those, and the scripts sum over the modes.", "caveats": ["In our test PET-OMAD ranked the axes rightly for only 11 of 22 crystals. It leaves out electrons, spins, defects, melting and other changes of phase, and any anharmonicity beyond the modes' shift with strain.", "This first-order formula was chosen here over the full quasi-harmonic one because it matched measured expansions better, and this crystal may have been among those compared."]}, "caution": "Some of these results are doubtful; see the notes after them.", "values": {"mean_linear_thermal_expansion_at_300_K_by_a_learned_potential_in_10⁻⁶/K": 5.4, "mean_linear_thermal_expansion_from_300_to_1000_K_by_a_learned_potential_in_10⁻⁶/K": 6.9, "mean_Grüneisen_parameter_at_300_K_by_a_learned_potential": 1.28, "thermal_pressure_coefficient_at_300_K_by_a_learned_potential_in_MPa/K": 3.65, "Reuss_bulk_modulus_at_300_K_by_a_learned_potential_in_GPa": "227.7 (and 225.2 at 0 K without vibrations)", "heat_capacity_at_constant_pressure_at_300_K_by_a_learned_potential_in_J/(K·mol_of_atoms)": 17.0, "thermal_expansion_along_a_at_300_K_by_a_learned_potential_in_10⁻⁶/K": 3.7, "thermal_expansion_along_b_at_300_K_by_a_learned_potential_in_10⁻⁶/K": 3.7, "thermal_expansion_along_c_at_300_K_by_a_learned_potential_in_10⁻⁶/K": 8.7}, "structure": {"cell": {"a": 3.136, "c": 3.479}, "sites": [["Hf", "1a", 0, 0, 0], ["B", "2d", "1/3", "2/3", 0.5]], "relaxed_in": "r²SCAN", "starting_structure": "a measured one from the Crystallography Open Database"}, "notes_on_the_results": {"notes": ["Thermal expansion, quasi-harmonic to first order, in the learned potential PET-OMAD, which learned PBEsol. The potential itself relaxed the crystal, to 9.76 Å³ per atom, and every value here is for that structure, which DFT didn't relax. The phonons are on a dense mesh, with the crystal pulled and pushed a little. The axes are those of its cell in P6/mmm, with a = 3.13 and c = 3.46 Å. The values along them are very unsure: the length of our pulls alone can part two equivalent directions by 10 × 10⁻⁶/K, as it did when hcp Zr was treated as orthorhombic. In our test PET-OMAD ranked the axes rightly for only 11 of 22 crystals. It leaves out electrons, spins, defects, melting and other changes of phase, and any anharmonicity beyond the modes' shift with strain.", "At 300 K the mean linear coefficient is 5.4 × 10⁻⁶/K: 3.7 across c and 8.7 along c. The mean coefficient is 2.1 at 100 K, 4.0 at 200 K, 6.2 at 400 K, 6.7 at 500 K, 7.2 at 700 K, 7.5 at 1000 K and 7.6 at 1300 K, and averages 6.9 from 300 to 1000 K. The modes and the stiffness are kept as at 0 K, so a real crystal's coefficient usually rises further when hot.", "At 300 K the coefficient is the mean Grüneisen parameter, 1.28, times the heat capacity, 2.85 J/(K cm³), over three times the bulk modulus, 227.1 GPa by Reuss's bound, all at the volume that zero-point motion gives at 0 K. The first two multiply to the thermal pressure coefficient, by which the pressure rises at fixed volume: 3.65 MPa/K.", "The lowest third of the modes, at 149 cm⁻¹ on average and with 99% of their kinetic energy on Hf, have a Grüneisen parameter of 1.42, and add 2.8 × 10⁻⁶/K to the mean coefficient. For the middle third (498 cm⁻¹, 99% on B) those are 1.12 and 1.5, and for the highest (688 cm⁻¹, 100% on B) 1.21 and 1.1.", "If the cell were held, the thermal pressure would grow by 3.34 across c and 4.08 along c, in MPa/K. The compliances that turn that into strain, at the volume of 0 K, are S₁₁ + S₁₂ = 1.97, S₁₃ = −0.70 and S₃₃ = 3.28 per TPa.", "Zero-point motion changes the static crystal's volume by +0.73%, and warming to 300 K by a further +0.26%. That takes the bulk modulus from the static crystal's 225.2 GPa to 227.7. The heat capacity at 300 K is 16.9 J/(K·mol of atoms) at constant volume, and 17.0 at constant pressure."], "on_the_method": {"caveats": ["The phonons are on a dense mesh, with the crystal pulled and pushed a little. The axes are those of its cell in P6/mmm, with a = 3.13 and c = 3.46 Å. The values along them are very unsure: the length of our pulls alone can part two equivalent directions by 10 × 10⁻⁶/K, as it did when hcp Zr was treated as orthorhombic."]}}, "run_times": {"this_calculation": ["The learned potential PET-OMAD, relaxation (3 atoms): 8 s on 4 vCPUs (AMD EPYC).", "The learned potential PET-OMAD, relaxation, and quasi-harmonic phonons in supercells (3-atom unit cell): 46 s on 4 vCPUs (AMD EPYC).", "Together these used 3.6 vCPU-minutes."]}}